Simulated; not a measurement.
{"formula": "ScN", "space_group": "Fm-3m", "property": "relaxed structure and ground state", "method": {"name": "PBE", "program": "VASP 6.6.1", "in_general": "The crystal is relaxed with density functional theory in VASP, a plane-wave PAW code, using PBE, a GGA functional, with spin. DFT starts from a learned potential's guess (PET-MAD or PET-OMat) where that lies near the starting structure, and from the starting structure too where the guess goes far. A few collinear magnetic orders are tried wherever a moment survives, and the relaxation keeps the starting symmetry unless such an order lowers it. All this is at 0 K, for perfectly ordered crystals, without zero-point energy, spin–orbit coupling, a Hubbard U or long-range dispersion forces. VASP gives the energies, forces and stresses, and our own optimiser moves the atoms and the cell, with the stress corrected for the finite cutoff."}, "structure": {"cell": {"a": 4.511}, "sites": [["Sc", "4a", 0, 0, 0], ["N", "4b", 0.5, 0.5, 0.5]], "relaxed_in": "PBE", "starting_structure": "a measured one from the Crystallography Open Database", "before_relaxation": {"space_group": "Fm-3m", "cell": {"a": 4.5}, "sites": [["Sc", "4a", 0, 0, 0], ["N", "4b", 0.5, 0.5, 0.5]]}}, "values": {"volume_Å3_per_atom": 11.48, "density_g_per_cm3": 4.27, "formation_energy_eV_per_atom": -1.91, "band_gap_eV": 0.0, "magnetic_order": "none"}, "measured": ["Measured at an unlisted temperature: a = 4.500 Å (Schuster and Bauer, Journal of the Less-Common Metals 109, 345, 1985; COD 1539297). The relaxed volume is 0.7% larger."], "notes_on_the_results": {"notes": ["Relaxed ScN: space group Fm-3m, 2 atoms in the primitive cell, 11.48 Å³ per atom, 4.27 g/cm³", "Neighbours: Sc has 6 N at 2.26 Å and 12 Sc at 3.19 Å [ScN₆ octahedron]. N has 6 Sc at 2.26 Å.", "Formation energy: −1.910 eV per atom, from hcp Sc (space group P6_3/mmc) and N₂ molecules.", "Magnetism: no moments. No lower state came from starting with parallel spins.", "Band gap (PBE): none, or under 0.05 eV, as the valence and conduction bands touch or nearly do. The density of states at the Fermi level, averaged over about 0.1 eV, is under 0.02 per eV per atom."]}, "run_times": {"this_calculation": ["VASP, PBE single point, 3 runs (2 atoms, light settings): from 8 s (12×12×12 k-mesh) to 12 s (12×12×12 k-mesh, spin-polarised) on 16 vCPUs (AMD EPYC), summing to 29 s.", "The learned potential PET-OMat, finite-difference Hessian to precondition DFT's relaxation, 2 runs (2 atoms): 8 to 10 s each on 4 vCPUs (Intel Xeon).", "VASP, PBE relaxation, 2 runs (2 atoms, 2 steps): 17 s (13×13×13 k-mesh) and 18 s (17×17×17 k-mesh) on 16 vCPUs (AMD EPYC).", "VASP, PBE single point with band energies (2 atoms, 12×12×12 k-mesh, bands at 693 k-points): 22 s on 16 vCPUs (AMD EPYC).", "Together these used 24 vCPU-minutes."]}}